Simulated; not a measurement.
{"material": "Hf0.5Zr0.5O2 with Sc on 6.25% of the cation sites and compensating vacancies on 1.56% of the O sites, stress-free", "series": ["Hf0.5Zr0.5O2 with 2 X on cation sites and 1 anion vacancy, in a cell of 32 formula units, stress-free: the element X changes", "Fluorite oxides with 2 Sc on cation sites and 1 anion vacancy, in a cell of 32 formula units, stress-free: the host changes", "Hf0.5Zr0.5O2 with 2n Sc on cation sites and n anion vacancies, in a cell of 32 formula units, stress-free: the number n changes"], "method": "Plane-wave PAW DFT in our DFT code, with static nuclei, in a neutral periodic cell of 32 formula units, Hf15Zr15Sc2O63. Structures were searched with the learned potential PET-MAD, which also proposed the steps, and relaxed on r²SCAN+rVV10's forces at the k-point (¼, ¼, ¼). Values in r²SCAN, PBEsol and LDA are each relaxed again in that functional, on its own lattice, and HSE06's are single points on the r²SCAN+rVV10 structures. Energies, gaps and charges are taken on four k-points that include Γ, after a search for lower electronic states, which also tries spin in the main method, and in the others if the gap is narrow. A gap is between the last filled and the first empty level there, a defect's included. The smooth cutoff is centred at 570 eV, or 510 eV in HSE06. The cell's edges are free and its angles held, but for the monoclinic phase's own. The polar phase's long axis is a, its polar and spacer layers alternate along b, and its polar axis is c. Space groups are those of the pure oxides. Each phase was tested for a plateau by relaxing its atoms further, towards 0.001 eV/Å, and then its cell if they moved, and any fall of over 0.5 meV per formula unit was kept. The cations are in one fixed quasi-random arrangement. Coordinations are Hoppe's effective ones, with their weighted bond lengths. PET-MAD tried each compensating vacancy or guest anion on each site in turn, separately in each stress-free phase. The search for the tetragonal phase leans against forms in which Hf and Zr lose their eighth bond, and of two searches for a sevenfold phase, one that keeps it whole is preferred to one that half collapses. Two cells' levels are lined up by the mean electrostatic potential at their O atoms. There is no vibrational, surface or interface energy.", "known_errors": ["The checks against measurements give mean differences, for r²SCAN+rVV10 unless another method is named. Our marks were set beforehand. A value's is in brackets, and changes between compositions or stresses have to be within 50% of their size, with 80% going the right way.", "The polar phase's lattice constants, against measured ones of HfO2 with Ce, Y or Zr and of ZrO2: 0.6% off on 16 values (mark 1%). This met our marks.", "The HSE06 gap, against a film of Hf0.5Zr0.5O2: 6% too high on 1 value (mark 10%). This met our marks.", "The tetragonal phase's energy over the monoclinic's at 0 K, against the heats of that change in hot HfO2 and ZrO2: 28% too high on 2 values (mark 30%); the change is 98% off. This missed our marks.", "Whether the dopants with which one lab found a high remanent polarisation (Y, La, Sr, Ba, Nd, Sm and Er) favour polar over monoclinic HfO2, at 6.25%, more than those with a low one (Al, Ga, In, Mg, Co and Ni): 42 of 42 pairs go the right way. This met our marks. The order within either group wasn't tested.", "Which way HfO2's phases move with more Y, Sr, Ba, Mg or Ce, against experiment: 5 of 6 go the right way. This met our marks. The wrong one is Mg's.", "Other dopants weren't checked, nor the effects of vacancies or strain.", "VASP's r²SCAN+rVV10 differs by 6% on 23 energies (of 36 meV per formula unit on average).", "In undoped crystals, on 33 energies (of 47 meV per formula unit on average), the differences from the RPA are 6% for r²SCAN+rVV10, 33% for r²SCAN, 13% for PBEsol, 35% for LDA and 50% for HSE06.", "A doped cell's stress-free phases are searched twice, the second time harder. So a lower form may remain.", "Another quasi-random arrangement of the dopants changed 84 energies between phases by 24% on average, and 28 meV per formula unit at most."], "doubts": ["Some of these results are doubtful; see the notes after them."], "energy_over_the_polar_phase_meV_per_formula_unit": {"monoclinic (P2₁/c)": {"r²SCAN+rVV10": -39.1, "r²SCAN": -55.2, "PBEsol": -55.3, "LDA": -43.3, "HSE06": -65.9, "methods_agree_on_the_sign": "yes"}, "antipolar orthorhombic (Pbca)": {"r²SCAN+rVV10": -13.6, "r²SCAN": -10.3, "PBEsol": -11.1, "LDA": -12.8, "HSE06": -7.7, "methods_agree_on_the_sign": "yes"}, "tetragonal (P4₂/nmc)": {"r²SCAN+rVV10": 33.4, "r²SCAN": 37.9, "PBEsol": 32.1, "LDA": 17.5, "HSE06": 36.8, "methods_agree_on_the_sign": "yes"}, "non-polar orthorhombic (Pbcn)": {"r²SCAN+rVV10": 105.1, "r²SCAN": 65.8, "PBEsol": 100.3, "HSE06": 42.5, "methods_agree_on_the_sign": "yes among these, but there is no value in LDA"}}, "lowest_of_these": {"r²SCAN+rVV10": "monoclinic", "r²SCAN": "monoclinic", "PBEsol": "monoclinic", "LDA": "monoclinic", "HSE06": "monoclinic"}, "r²SCAN+rVV10_over_the_polar_phase_in_two_other_quasi_random_arrangements_searched_once_meV_per_formula_unit": [{"monoclinic": -39.9, "antipolar": -14.0, "tetragonal": 30.3, "Pbcn": 90.9}, {"monoclinic": -41.8, "antipolar": -13.2, "tetragonal": 29.4, "Pbcn": 101.4}], "changes": {"from": "Hf0.5Zr0.5O2, stress-free", "the monoclinic (P2₁/c) phase's energy over the polar phase's, in meV per formula unit": {"r²SCAN+rVV10": -0.2, "r²SCAN": 0.5, "PBEsol": 1.1, "LDA": 0.9, "HSE06": -0.3, "methods_agree_on_the_sign": "too close to tell"}, "the antipolar orthorhombic (Pbca) phase's energy over the polar phase's, in meV per formula unit": {"r²SCAN+rVV10": 3.2, "r²SCAN": 2.7, "PBEsol": 2.9, "LDA": 3.1, "HSE06": 2.8, "methods_agree_on_the_sign": "yes"}, "the tetragonal (P4₂/nmc) phase's energy over the polar phase's, in meV per formula unit": {"r²SCAN+rVV10": -20.5, "r²SCAN": -18.5, "PBEsol": -18.4, "LDA": -21.7, "HSE06": -17.4, "methods_agree_on_the_sign": "yes"}, "the non-polar orthorhombic (Pbcn) phase's energy over the polar phase's, in meV per formula unit": {"r²SCAN+rVV10": 16.8, "r²SCAN": 19.3, "PBEsol": 14.8, "HSE06": 23.0, "methods_agree_on_the_sign": "yes among these, but there is no value in LDA"}, "the polar phase's gap, in eV": {"r²SCAN+rVV10": -0.7, "r²SCAN": -0.63, "PBEsol": -0.54, "LDA": -0.6, "HSE06": -0.7, "methods_agree_on_the_sign": "yes"}, "the polar phase's last filled and first empty levels, in eV": {"HSE06": [0.03, -0.66]}}, "phases": {"polar orthorhombic (Pca2₁)": {"search": "PET-MAD relaxed 91 starts, of which 91 kept this phase, and r²SCAN+rVV10 refined 18.", "r²SCAN+rVV10": {"a_b_c_A": [5.241, 5.04, 5.074], "volume_per_cation_site_A3": 33.5, "by_element": {"Sc": {"coordination": 6.2, "bond_A": 2.137, "bader_charge_e": 2.12}, "Hf": {"coordination": 6.7, "bond_A": 2.129, "bader_charge_e": 2.73}, "Zr": {"coordination": 6.7, "bond_A": 2.141, "bader_charge_e": 2.69}, "O": {"coordination": 3.4, "bond_A": 2.134, "bader_charge_e": -1.36}}, "mean_anion_shifts_from_fluorite_A": {"tetragonal_along_a": 0.341, "polar_along_c": 0.272, "antipolar_along_c": 0.269}, "rms_shift_from_the_pure_phase_A": 0.08}, "r²SCAN": {"a_b_c_A": [5.257, 5.051, 5.089]}, "PBEsol": {"a_b_c_A": [5.233, 5.034, 5.067]}, "LDA": {"a_b_c_A": [5.187, 4.996, 5.024]}, "gap_eV": {"r²SCAN+rVV10": 3.88, "r²SCAN": 3.95, "PBEsol": 3.49, "LDA": 3.45, "HSE06": 5.02}, "lowest_sites_found": [{"what": "anion vacancy", "bonded_sites": ["Hf", "Sc", "Zr"], "nearest_dopant_A": 2.0}]}, "monoclinic (P2₁/c)": {"search": "PET-MAD relaxed 91 starts, of which 91 kept this phase, and r²SCAN+rVV10 refined 14.", "r²SCAN+rVV10": {"a_b_c_A": [5.283, 5.119, 5.193], "angles_deg": [90.0, 90.0, 99.3], "volume_per_cation_site_A3": 34.65, "by_element": {"Sc": {"coordination": 6.2, "bond_A": 2.129, "bader_charge_e": 2.11}, "Hf": {"coordination": 6.7, "bond_A": 2.124, "bader_charge_e": 2.72}, "Zr": {"coordination": 6.6, "bond_A": 2.137, "bader_charge_e": 2.68}, "O": {"coordination": 3.4, "bond_A": 2.132, "bader_charge_e": -1.35}}}, "r²SCAN": {"a_b_c_A": [5.312, 5.14, 5.192], "angles_deg": [90.0, 90.0, 99.5]}, "PBEsol": {"a_b_c_A": [5.286, 5.12, 5.181], "angles_deg": [90.0, 90.0, 99.6]}, "LDA": {"a_b_c_A": [5.231, 5.074, 5.149], "angles_deg": [90.0, 90.0, 99.6]}, "gap_eV": {"r²SCAN+rVV10": 3.91, "r²SCAN": 3.96, "PBEsol": 3.49, "LDA": 3.44, "HSE06": 5.04}, "last_filled_and_first_empty_levels'_shifts_from_the_polar_phase_eV": {"HSE06": [0.02, 0.04]}, "lowest_sites_found": [{"what": "anion vacancy", "bonded_sites": ["Hf", "Sc", "Zr"], "nearest_dopant_A": 2.0}]}, "antipolar orthorhombic (Pbca)": {"search": "PET-MAD relaxed 91 starts, of which 91 kept this phase, and r²SCAN+rVV10 refined 18.", "r²SCAN+rVV10": {"a_b_c_A": [5.232, 5.013, 5.077], "volume_per_cation_site_A3": 33.29, "by_element": {"Sc": {"coordination": 6.3, "bond_A": 2.141, "bader_charge_e": 2.11}, "Hf": {"coordination": 6.8, "bond_A": 2.131, "bader_charge_e": 2.73}, "Zr": {"coordination": 6.7, "bond_A": 2.144, "bader_charge_e": 2.69}, "O": {"coordination": 3.4, "bond_A": 2.136, "bader_charge_e": -1.36}}}, "r²SCAN": {"a_b_c_A": [5.242, 5.027, 5.091]}, "PBEsol": {"a_b_c_A": [5.225, 5.008, 5.069]}, "LDA": {"a_b_c_A": [5.185, 4.968, 5.027]}, "gap_eV": {"r²SCAN+rVV10": 3.96, "r²SCAN": 4.04, "PBEsol": 3.58, "LDA": 3.53, "HSE06": 5.12}, "last_filled_and_first_empty_levels'_shifts_from_the_polar_phase_eV": {"HSE06": [-0.1, -0.01]}, "lowest_sites_found": [{"what": "anion vacancy", "bonded_sites": ["Hf", "Sc", "Zr"], "nearest_dopant_A": 2.0}]}, "tetragonal (P4₂/nmc)": {"search": "PET-MAD relaxed 91 starts, of which 90 kept this phase, and r²SCAN+rVV10 refined 18.", "r²SCAN+rVV10": {"a_b_c_A": [5.163, 5.063, 5.064], "volume_per_cation_site_A3": 33.09, "by_element": {"Sc": {"coordination": 6.4, "bond_A": 2.154, "bader_charge_e": 2.13}, "Hf": {"coordination": 6.6, "bond_A": 2.136, "bader_charge_e": 2.73}, "Zr": {"coordination": 6.8, "bond_A": 2.16, "bader_charge_e": 2.7}, "O": {"coordination": 3.4, "bond_A": 2.148, "bader_charge_e": -1.36}}, "rms_shift_from_the_pure_phase_A": 0.1, "share_of_Hf_and_Zr_with_eight_bonds_of_those_that_vacancies_allow": 1}, "r²SCAN": {"a_b_c_A": [5.191, 5.077, 5.079]}, "PBEsol": {"a_b_c_A": [5.149, 5.056, 5.056]}, "LDA": {"a_b_c_A": [5.085, 5.015, 5.015]}, "gap_eV": {"r²SCAN+rVV10": 4.53, "r²SCAN": 4.56, "PBEsol": 4.08, "LDA": 4.05, "HSE06": 5.67}, "last_filled_and_first_empty_levels'_shifts_from_the_polar_phase_eV": {"HSE06": [-0.13, 0.52]}, "lowest_sites_found": [{"what": "anion vacancy", "bonded_sites": ["Hf", "Hf", "Sc", "Zr"], "nearest_dopant_A": 2.1}]}, "non-polar orthorhombic (Pbcn)": {"search": "PET-MAD relaxed 91 starts, of which 91 kept this phase, and r²SCAN+rVV10 refined 18.", "r²SCAN+rVV10": {"a_b_c_A": [5.646, 4.97, 5.198], "volume_per_cation_site_A3": 36.46, "by_element": {"Sc": {"coordination": 5.4, "bond_A": 2.078, "bader_charge_e": 2.12}, "Hf": {"coordination": 5.7, "bond_A": 2.075, "bader_charge_e": 2.73}, "Zr": {"coordination": 5.8, "bond_A": 2.095, "bader_charge_e": 2.7}, "O": {"coordination": 2.9, "bond_A": 2.085, "bader_charge_e": -1.36}}}, "r²SCAN": {"a_b_c_A": [5.715, 4.951, 5.231]}, "PBEsol": {"a_b_c_A": [5.667, 4.955, 5.198]}, "gap_eV": {"r²SCAN+rVV10": 4.18, "r²SCAN": 4.24, "PBEsol": 3.89, "HSE06": 5.35}, "last_filled_and_first_empty_levels'_shifts_from_the_polar_phase_eV": {"HSE06": [-0.37, -0.04]}, "lowest_sites_found": [{"what": "anion vacancy", "bonded_sites": ["Hf", "Hf", "Sc"], "nearest_dopant_A": 2.0}]}}, "r²SCAN+rVV10_structure_of_the_polar_phase": {"cell_A": [[10.482, 0.0, 0.0], [0.0, 10.08, 0.0], [0.0, 0.0, 10.148]], "fractional_positions": {"Sc": "0.0155 0.0052 0.0024; 0.2240 0.5289 0.2613", "Hf": "0.0167 0.0101 0.4971; 0.9825 0.2393 0.7493; 0.0163 0.5083 0.5020; 0.9830 0.7437 0.2489; 0.2652 0.2431 0.4994; 0.2659 0.7428 0.5013; 0.5015 0.2357 0.2602; 0.4854 0.2410 0.7507; 0.5129 0.5087 0.9983; 0.5138 0.5102 0.4974; 0.4817 0.7392 0.2485; 0.7342 0.0096 0.7522; 0.7681 0.2399 0.9989; 0.7692 0.2414 0.5011; 0.7671 0.7406 0.9981", "Zr": "0.9868 0.2427 0.2459; 0.0176 0.5081 0.0017; 0.9832 0.7435 0.7529; 0.2332 0.0106 0.2500; 0.2311 0.0057 0.7464; 0.2571 0.2331 0.9831; 0.2343 0.5079 0.7475; 0.2632 0.7416 0.9988; 0.5153 0.0081 0.0039; 0.5158 0.0053 0.5025; 0.4854 0.7406 0.7504; 0.7407 0.0060 0.2497; 0.7330 0.5099 0.2491; 0.7338 0.5073 0.7500; 0.7666 0.7418 0.5008", "O": "0.1379 0.1462 0.1231; 0.1189 0.1482 0.3742; 0.1317 0.1457 0.6220; 0.1163 0.1439 0.8695; 0.0867 0.4038 0.1757; 0.1814 0.4120 0.4343; 0.0645 0.4094 0.6807; 0.1846 0.4091 0.9283; 0.1272 0.6531 0.1266; 0.1142 0.6500 0.3780; 0.1344 0.6446 0.6252; 0.1160 0.6410 0.8754; 0.0660 0.9135 0.1884; 0.1861 0.9140 0.4331; 0.0647 0.9097 0.6751; 0.1822 0.9075 0.9253; 0.3834 0.1401 0.1274; 0.3709 0.1079 0.3748; 0.3843 0.1084 0.6246; 0.3667 0.1009 0.8736; 0.4249 0.3471 0.4148; 0.3166 0.3381 0.6785; 0.4277 0.3416 0.9288; 0.3793 0.6013 0.1260; 0.3662 0.6118 0.3766; 0.3837 0.6050 0.6239; 0.3666 0.6061 0.8744; 0.3205 0.8466 0.1756; 0.4339 0.8403 0.4291; 0.3175 0.8391 0.6785; 0.4347 0.8397 0.9317; 0.6392 0.1443 0.1288; 0.6228 0.1423 0.3803; 0.6352 0.1457 0.6284; 0.6143 0.1447 0.8786; 0.5551 0.4074 0.1770; 0.6771 0.4045 0.4253; 0.5641 0.4079 0.6753; 0.6799 0.4076 0.9299; 0.6300 0.6445 0.1246; 0.6145 0.6437 0.3744; 0.6325 0.6420 0.6239; 0.6169 0.6439 0.8756; 0.5639 0.9142 0.1854; 0.6852 0.9100 0.4322; 0.5660 0.9108 0.6825; 0.6816 0.9110 0.9329; 0.8850 0.1078 0.1242; 0.8697 0.1071 0.3753; 0.8836 0.1042 0.6237; 0.8632 0.1091 0.8719; 0.8189 0.3441 0.1769; 0.9312 0.3429 0.4283; 0.8165 0.3397 0.6780; 0.9339 0.3399 0.9292; 0.8821 0.6046 0.1256; 0.8658 0.6051 0.3750; 0.8841 0.6060 0.6260; 0.8650 0.6037 0.8760; 0.8145 0.8365 0.1793; 0.9330 0.8420 0.4290; 0.8140 0.8400 0.6827; 0.9305 0.8381 0.9312"}}, "notes_on_the_results": {"doubts": ["In LDA, the Pbcn phase relaxed to a structure nearer to the tetragonal phase. It ended 0.10 Å rms from the pure tetragonal phase, with 0 atoms over 0.7 Å from its sites, and 7% of the way to the polar phase."]}, "run_times": ["one phase's search with PET-MAD, and its r²SCAN+rVV10 relaxations in our DFT code, 15 runs (95 atoms): 687 to 1,662 s each on 4 vCPUs (AMD EPYC).", "one phase's search with PET-MAD, and its r²SCAN+rVV10 relaxations in our DFT code, 5 runs (95 atoms): 828 to 2,273 s each on 8 vCPUs (AMD EPYC).", "tighter r²SCAN+rVV10 relaxations of the phases in our DFT code, 15 runs (95 atoms): 70 to 164 s each on 8 vCPUs (Intel Xeon).", "r²SCAN+rVV10 single points in our DFT code, with a search for lower electronic states and Bader charges (95 atoms): 1,075 s on 8 vCPUs (AMD EPYC).", "the phases, bands and saddle relaxed again in r²SCAN, in our DFT code, with steps from PET-MAD (95 atoms): 2,010 s on 4 vCPUs (AMD EPYC).", "tighter r²SCAN relaxations of the phases in our DFT code (95 atoms): 351 s on 8 vCPUs (Intel Xeon).", "r²SCAN single points in our DFT code, with a search for lower electronic states (95 atoms): 518 s on 8 vCPUs (AMD EPYC).", "the phases, bands and saddle relaxed again in PBEsol, in our DFT code, with steps from PET-MAD (95 atoms): 1,610 s on 4 vCPUs (AMD EPYC).", "tighter PBEsol relaxations of the phases in our DFT code (95 atoms): 288 s on 8 vCPUs (Intel Xeon).", "PBEsol single points in our DFT code, with a search for lower electronic states (95 atoms): 161 s on 8 vCPUs (AMD EPYC).", "the phases, bands and saddle relaxed again in LDA, in our DFT code, with steps from PET-MAD (95 atoms): 2,210 s on 4 vCPUs (AMD EPYC).", "tighter LDA relaxations of the phases in our DFT code (95 atoms): 248 s on 8 vCPUs (Intel Xeon).", "LDA single points in our DFT code, with a search for lower electronic states (95 atoms): 98 s on 8 vCPUs (AMD EPYC).", "HSE06 single points in our DFT code, with a search for lower electronic states (95 atoms): 109 s on one H200.", "r²SCAN+rVV10 single points in our DFT code, with a search for lower electronic states, 2 runs (95 atoms): 196 to 236 s each on 8 vCPUs (AMD EPYC).", "r²SCAN+rVV10 single points in our DFT code, with a search for lower electronic states (95 atoms): 152 s on 16 vCPUs (AMD EPYC).", "HSE06 single points in our DFT code, with a search for lower electronic states (95 atoms): 92 s on one H100."]}